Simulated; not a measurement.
{"formula": "Bi4VTe7", "space_group": "P-3m1", "property": "relaxed structure and formation energy", "method": {"name": "r²SCAN+rVV10", "program": "dft", "known_error": "On layered crystals in our tests, it missed measured formation enthalpies by 0.08 eV per atom and volumes by 1.9% on average. Its competing phases and elements may have used one too. Put on one zero, their energies agreed within 0.13 meV per atom in nine of ten, but about one magnetic run in fifty ended in another state."}, "notes": ["The values with spin–orbit coupling rest on a further run, with no atom moved and the spins started along c. All the others leave it out. In our tests on four compounds of Pb, formation energies lay 0.12 eV per atom below measured enthalpies on average without the coupling, and 0.03 below with it.", "The hull is built from a list of measured and predicted phases of these elements, in the same method. Most of those were relaxed by a learned potential and then loosely by DFT, which in a few left the potential's cell as it was.", "In our tests the cohesive energies of 22 transition metals missed by 0.4 eV per atom on average, and a compound carries its elements' errors in proportion.", "Without spin–orbit coupling, which lowers free atoms of Tl, Pb, Bi and Po, the cohesive energy is too high.", "A label such as Bi1 counts that element's sites, in the structure's order.", "The formation energy is relative to rhombohedral Bi, bcc V and trigonal Te.", "Our list of phases has no other structure of this formula, so none was compared.", "Without spin–orbit coupling, the gap in r²SCAN+rVV10 of a compound of Pb, Bi or Po can be far wider than the real one, as it is in PbTe and Bi₂Te₃.", "With spin–orbit coupling a gap in r²SCAN+rVV10 is usually too narrow, so it needn't be nearer the real one than the gap without.", "r²SCAN+rVV10 can choose the wrong magnetic order, or give one to a crystal that really has none."], "caution": "Some of these results are doubtful; see the notes after them.", "structure": {"cell": {"a": 4.337, "c": 24.311}, "sites": [["Bi", "2d", "1/3", "2/3", 0.1478], ["Bi", "2d", "1/3", "2/3", 0.4151], ["V", "1a", 0, 0, 0], ["Te", "1b", 0, 0, 0.5], ["Te", "2c", 0, 0, 0.2185], ["Te", "2d", "1/3", "2/3", 0.6564], ["Te", "2d", "1/3", "2/3", 0.9401]], "relaxed_in": "r²SCAN+rVV10", "before_relaxation": {"source": "a calculated one from the Open Quantum Materials Database", "space_group": "P-3m1", "cell": {"a": 4.389, "c": 24.353}, "sites": [["Bi", "2d", "1/3", "2/3", 0.1457], ["Bi", "2d", "1/3", "2/3", 0.415], ["V", "1a", 0, 0, 0], ["Te", "1b", 0, 0, 0.5], ["Te", "2c", 0, 0, 0.2171], ["Te", "2d", "1/3", "2/3", 0.6569], ["Te", "2d", "1/3", "2/3", 0.9432]]}}, "values": {"formation_energy_eV_per_atom": -0.306, "energy_above_hull_meV_per_atom": 23, "cohesive_energy_eV_per_atom": 3.03, "band_gap_eV": 0.51, "gap_is_direct": false, "least_direct_gap_eV": 0.62, "density_g_per_cm3": 7.46, "volume_Å3_per_atom": 33.0, "magnetic_order": "ferromagnetic", "kind_of_order_is_decided_in_this_method": false, "net_moment_μB_per_formula_unit": 3.0, "formation_energy_with_spin_orbit_eV_per_atom": -0.241, "band_gap_with_spin_orbit_eV": 0.0, "dimensions_of_bonding": 2, "is_polar": false, "nearest_neighbours_Å": {"V–Te": 2.9, "Bi–Te": 3.04}, "neighbours": {"Bi1 and Bi2": "6 Te at 3.04 to 3.29 Å [BiTe₆ octahedron, angles 82 to 93°]", "V": "6 Te at 2.90 Å [VTe₆ octahedron, angles 83 to 97°]", "Te1": "6 Bi at 3.24 Å", "Te2 and Te3": "3 Bi at 3.04 to 3.05 Å", "Te4": "3 V at 2.90 Å and 3 Bi at 3.29 Å"}, "lowest_mixture_of_other_formulas": [{"formula": "Bi2Te3", "space_group": "R-3m", "share_of_atoms": 0.833, "formation_energy_eV_per_atom": -0.268, "structure_is_from": "the Materials Project"}, {"formula": "VTe", "space_group": "P6_3/mmc", "share_of_atoms": 0.167, "formation_energy_eV_per_atom": -0.633, "structure_is_from": "the Materials Project"}], "energy_above_that_mixture_meV_per_atom": 23}, "notes_on_the_results": {"notes": ["DFT reaches this structure both by itself and after a learned potential has taken the relaxation's first steps. No distortion of lower symmetry was looked for, except any that an order of spins or orbitals brings, so the crystal may be unstable against one.", "Through its 6 Te, Bi1 shares edges with 6 Bi and 3 V, and corners with 3 V. Through its 6 Te, Bi2 shares edges with 9 Bi, and corners with 3 Bi (Bi–Te–Bi 180°). Through its 6 Te, V shares edges with 6 Bi and 6 V, and corners with 6 Bi.", "The strongest bonds, judged by their lengths, form layers, and the shortest contact between those is Te–Te at 3.94 Å.", "The magnetic order is undecided, since the lowest states are too close to rank with confidence.", "The band gap is indirect, from a point near k = (0.17, 0, 0.5) to Γ. Both edges of the gap belong to the majority spin. The least direct gap within one spin lies at a point near k = (0, 0.1, 0.24). Here k is in the reciprocal axes of the conventional cell.", "With spin–orbit coupling it has no gap, as the valence and conduction bands, of both spins together, overlap by at least 0.15 eV."]}, "run_times": {"relaxation_and_ground_state": ["The learned potential PET-OMat, first guess at the structure, which DFT may not use (12 atoms): 11 s on 4 vCPUs (AMD EPYC).", "r²SCAN+rVV10 single point, 3 runs (12 atoms): from 12 s (98 k-points, light settings) to 16 s (27 k-points, spin-polarised) on 4 vCPUs (AMD EPYC), summing to 41 s.", "r²SCAN+rVV10 single point, 9 runs (spin-polarised): from 9 s (12 atoms, 98 k-points, light settings) to 58 s (48 atoms, 48 k-points, light settings) on 16 vCPUs (AMD EPYC), summing to 2.8 min.", "r²SCAN+rVV10 relaxation, 6 runs (spin-polarised): from 10 s (12 atoms, 27 k-points, 5 steps) to 28 s (12 atoms, 98 k-points, 8 steps) on 16 vCPUs (AMD EPYC), summing to 1.8 min.", "r²SCAN+rVV10 single point with band energies, 4 runs (12 atoms, spin-polarised): from 9 s (36 k-points, bands at 11 k-points) to 20 s (162 k-points, bands at 26 k-points) on 16 vCPUs (AMD EPYC), summing to 64 s.", "r²SCAN+rVV10+SOC single point with band energies (12 atoms, 36 k-points, bands at 11 k-points): 1.9 min on 16 vCPUs (AMD EPYC).", "Together these used 2.1 vCPU-hours."]}}